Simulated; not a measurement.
{"formula": "C12H11FeNO5S", "space_group": "P-1", "property": "band gap", "method": {"name": "HSE06, without phonons or spin–orbit coupling, but for the values that name the coupling", "program": "dft", "known_error": ""}, "notes": ["If this gap lies between the filled and the empty d levels of Fe, HSE06 may overstate it, since in pyrite it sets such levels over 1 eV farther apart than GW does (Zhang and Jiang, 2021, Front. Chem. 9, 747972).", "HSE06's band edges were sought on its k-mesh, at points where the ground state's bands lie at or near their edges, and where its own levels pointed to a narrower gap. So a place that symmetry doesn't fix is usually taken from those bands, and is only rough.", "Coordinates of k are in the reciprocal axes of the conventional cell."], "structure": {"cell": {"a": 7.618, "b": 8.025, "c": 10.784, "alpha": 99.23, "beta": 104.4, "gamma": 93.67}, "sites": [["N", "2i", 0.0671, 0.2401, 0.3553], ["H", "2i", 0.0773, 0.6277, 0.9273], ["H", "2i", 0.1284, 0.6691, 0.3506], ["H", "2i", 0.1788, 0.227, 0.6737], ["H", "2i", 0.2509, 0.5749, 0.8021], ["H", "2i", 0.3054, 0.6264, 0.5687], ["H", "2i", 0.3118, 0.7971, 0.8318], ["H", "2i", 0.3751, 0.0539, 0.5188], ["H", "2i", 0.3657, 0.7734, 0.0694], ["H", "2i", 0.4581, 0.2634, 0.5236], ["H", "2i", 0.4514, 0.3523, 0.905], ["H", "2i", 0.484, 0.7556, 0.2302], ["Fe", "2i", 0.1668, 0.178, 0.206], ["C", "2i", 0.0784, 0.9647, 0.1798], ["C", "2i", 0.0729, 0.6964, 0.4339], ["C", "2i", 0.0988, 0.2476, 0.5803], ["C", "2i", 0.0989, 0.7074, 0.6603], ["C", "2i", 0.1674, 0.219, 0.4721], ["C", "2i", 0.1724, 0.672, 0.5548], ["C", "2i", 0.1965, 0.6973, 0.7973], ["C", "2i", 0.2645, 0.1306, 0.0754], ["C", "2i", 0.3047, 0.5322, 0.1188], ["C", "2i", 0.3486, 0.1626, 0.4695], ["C", "2i", 0.3683, 0.1199, 0.3295], ["C", "2i", 0.4323, 0.6878, 0.1304], ["O", "2i", 0.0409, 0.8208, 0.1672], ["O", "2i", 0.0749, 0.7219, 0.879], ["O", "2i", 0.1888, 0.4728, 0.0167], ["O", "2i", 0.3315, 0.0932, -0.0078], ["O", "2i", 0.5049, 0.0613, 0.312], ["S", "2i", 0.341, 0.4417, 0.2587]], "relaxed_in": "r²SCAN+rVV10", "starting_structure": "a measured one from the Crystallography Open Database"}, "values": {"band_gap_eV": 3.9, "gap_type": "indirect, but nearly direct", "valence_top_at": "near k = (−0.37, 0.31, 0.25)", "conduction_bottom_at": "zone-boundary point k = (0, 0.5, −0.5)", "least_direct_gap_eV": 3.92, "least_direct_gap_at": "zone-boundary point k = (0.5, 0.5, −0.5)", "band_gap_with_spin_orbit_eV": 3.9}, "ground_state": {"method": "r²SCAN+rVV10", "program": "dft", "energy_above_hull_meV_per_atom": 250, "band_gap_eV": 2.88, "magnetic_order": "none"}, "notes_on_the_results": {"notes": ["Spin–orbit coupling doesn't change the gap in r²SCAN on this structure, and so is taken not to change HSE06's.", "The remaining notes are on the crystal's structure and ground state.", "Its volume ends 5% smaller than in the measured structure from which it began. The calculation leaves out thermal and zero-point expansion."]}, "run_times": {"this_property": ["HSE06 single point with band energies (62 atoms, 18 k-points, bands at 7 k-points): 53 s on 32 vCPUs (Intel Xeon).", "r²SCAN single point, 2 runs (62 atoms): 7 s (18 k-points) and 21 s (72 k-points) on 16 vCPUs (AMD EPYC).", "r²SCAN single point with band energies, 2 runs (62 atoms, 18 k-points): 19 s (bands at 82 k-points) and 31 s (bands at 45 k-points) on 16 vCPUs.", "r²SCAN+SOC single point with band energies (62 atoms, 18 k-points, with a search for the band edges over many further k-points): 32 s on 16 vCPUs (AMD EPYC).", "Together these used 58 vCPU-minutes.", "Of these, the runs added for a study of the band edges with spin–orbit coupling (methods run: r²SCAN, r²SCAN+SOC) used 29 vCPU-minutes.", "A calculation may also rest on runs that weren't added for it."]}}